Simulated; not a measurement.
{"formula": "Nb2W", "space_group": "Fmmm", "property": "optical response and colour of a metal", "method": {"name": "r²SCAN", "program": "dft", "known_error": "In our tests on 21 metals, its reflectance near 633 nm missed the measured one by 4 percentage points in the median, but by 19 to 28 in copper, TiN and AuAl₂, and in an earlier test by 38 in VN."}, "notes": ["The spectrum is that of independent particles, without local fields or spin–orbit coupling. The free electrons' damping isn't calculated, but taken as 0.1 eV. The transitions between bands are smeared by 0.1 eV, and their lifetimes, which would smooth peaks and dips, are left out.", "A reflectance is a flat surface's at normal incidence, and the colour is that of its mirror reflection in daylight. They and ε are means over polarisations. The film is free-standing and has that mean ε, and the sunlight is AM1.5G. The sphere is far smaller than the wavelength, and a value for a range is a mean over photon energy.", "The lowest plasmon is taken as the first energy at which ε₁ rises through zero with an ε₂ under 2, or under 5 if that zero is sharp. The strongest peak of energy loss can lie far higher. Over 8 eV ε₁ often grazes zero, so the plasmon can be many eV wide, and another zero could have counted. Its energy hasn't been tested against measurement."], "caution": "The crystal's structure or ground state is in some doubt; see the notes after the results.", "structure": {"cell": {"a": 3.232, "b": 4.617, "c": 13.813}, "sites": [["Nb", "8i", 0, 0, 0.3372], ["W", "4a", 0, 0, 0]], "relaxed_in": "r²SCAN", "starting_structure": "a calculated one, made by putting other elements into a structure from the Materials Project or the Crystallography Open Database and relaxing it with the learned potential PET-OMat"}, "values": {"unscreened_plasma_energy_of_free_electrons_eV": 7.82, "least_unscreened_plasma_energy_over_polarisations_eV": 7.42, "polarisation_of_plasmon_and_onset": "along a", "lowest_plasmon_eV": 10.62, "interband_onset_eV": null, "reflectance_percent": {"450 nm": 57, "550 nm": 57, "633 nm": 59, "650 nm": 59}, "permittivity_at_633_nm": {"ε1": -3.3, "ε2": 24}, "interband_ε2": {"0.5 eV": 59, "0.75 eV": 36, "1 eV": 26, "1.25 eV": 21, "1.5 eV": 20, "2 eV": 23, "3 eV": 20, "5 eV": 23}, "plasmonic_quality_−ε1/ε2_at_633_nm": 0.14, "colour_CIELAB": {"L*": 80, "a*": 2, "b*": 1, "C*": 2}, "sunlight_absorbed_by_an_opaque_piece_percent": 32, "daylight_through_a_10_nm_film_percent": 19, "width_of_hyperbolic_range_eV": 0.0, "absorption_of_a_small_sphere_in_water_um2_per_um3": {"400 to 700 nm": 12, "700 to 1350 nm": 4.4}, "mean_interband_ε2_from_800_to_2500_nm": 29}, "ground_state": {"method": "r²SCAN", "program": "dft", "energy_above_hull_meV_per_atom": 21, "magnetic_order": "none"}, "notes_on_the_results": {"notes": ["The free electrons' plasma energy is 7.82 eV (8.3 along a, 7.7 along b and 7.4 along c). The plasmon is given for light polarised along a, where the crystal conducts best. That polarisation's ε₁ first rises through zero at 2.59 eV, but with an ε₂ of 22 that is too damped to count as a plasmon. The lowest zero that is sharp, or has little loss, is the plasmon at 10.62 eV.", "Up to 8 eV, the mean ε₂ of the transitions between bands has a local peak of 24 at 4.9 eV. For light polarised along a, the ε₂ of the transitions between bands is already over 1 at 0.3 eV, the lowest energy that is looked at, so no onset is given. A clear window, in which it stays under 1 just above the plasmon, is looked for only where the plasmon lies under 5 eV.", "Between 0.5 and 5 eV, a small sphere of it in water absorbs with its most prominent peak at 3.76 eV, where its cross-section for each volume is 26 μm² per μm³ and ε is 0.51 + 14i. The sphere's plasmon needs ε₁ near −3.5 and a small ε₂.", "From 4.75 eV to 4.86 eV, ε₁ is negative for one polarisation and positive for another. But to count as hyperbolic it has to be larger in size than ε₂ in both, and no such range is 0.05 eV wide. Within that stretch it comes nearest at 4.79 eV, where ε is 1.2 + 21i along a, −1.5 + 24i along b and 0.80 + 25i along c.", "The remaining notes are on the crystal's structure and ground state.", "Another structure of this formula, one from Alexandria in space group I4/mmm, lies 7 meV per atom below the crystal."]}, "run_times": {"this_property": ["r²SCAN single point with independent-particle optics (3 atoms, 1,125 k-points, 53 bands, k·p interpolation between the k-points): 64 s on 4 vCPUs (Intel Xeon)."]}}